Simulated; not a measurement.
{"property": "adsorption energy", "adsorbate": "[AlMe2(OiPr)]2", "adsorbate_name": "isopropoxodimethylaluminium dimer", "adsorbate_formula": "C10H26Al2O2", "surface": "α-cristobalite SiO₂(101) with 4.9 single silanols per nm²", "series": ["Adsorption of [AlMe2(OiPr)]2 on the metals, nitrides and oxides that meet in selective deposition, changing the surface"], "definition": "The energy of the slab with one adsorbate, less those of the relaxed clean slab and the free adsorbate, so that a negative one means binding. It has no zero-point, thermal or spin–orbit term.", "method": "Plane-wave PAW DFT, with a dipole correction and Gaussian smearing of 0.01 eV, extrapolated to none. r²SCAN+rVV10 relaxed the slabs at a cutoff of 570 eV with the Γ point. rev-vdW-DF2, RPBE-D3, HSE06-D3 and ωB97M-V are self-consistent single points on those structures, at 510 eV (570 for ωB97M-V). D3 is the dftd3 library's, with zero damping for RPBE and Becke–Johnson damping for HSE06. The free adsorbate is in a box, at Γ, relaxed from a conformer that the learned potential OrbMol chose. The DFT code's cutoffs are the middle of a smooth edge, and its single points have its search for lower electronic states. The slab's runs have no spin, and that with the adsorbate was tested for a magnetic state.", "slab": "The slab was cut from the bulk crystal, with two sheets of tetrahedra. Its lowest layers are held at the bulk's places, and their cut bonds are capped with H. Its top was annealed with the learned potential PET-MAD-S 1.6, and r²SCAN+rVV10 then chose among several forms. Its cell has 64 O, 32 Si and 16 H, and one adsorbate on one side, which is 0.61 per nm².", "search": "The learned potential PET-MAD with D3 and another learned potential proposed poses from 240 starts and 48 further moves. DFT took a few steps in 10 trials, and went on to relax 4. The search was for the whole molecule, and didn't look for its reactions, whose products may lie much lower. Starts were put in contact, so a barrier may lie between the gas and a structure here.", "known_errors": "Against 14 measured energies of small molecules on hydroxylated silica, r²SCAN+rVV10 failed our check. It missed them by 0.51 eV on average (95% of their mean), mostly binding too strongly, and changes between like cases by 0.30 eV (326%). The other methods' errors in the energies were 83% in rev-vdW-DF2, 78% in RPBE-D3, 101% in HSE06-D3 and 93% in ωB97M-V. All but one of those cases set a powder against the best site of a small patch of glass, which has deep hollows and strained Si. They leave out additions across a Si–O bond, by a rule made after the first results. On quartz, the one crystal, r²SCAN+rVV10's error was 5%. None of those adsorbates had Al. In 76 adsorptions of molecules on silicon and, less often, its oxide and nitride, mostly weak ones, the mean differences from our values corrected to CCSD(T) were 8% (0.05 eV) for r²SCAN+rVV10, 10% for rev-vdW-DF2, 12% for ωB97M-V, 15% for RPBE-D3 and 17% for HSE06-D3. In 70 random cases, two searches that were at least as thorough as this one differed by over 0.05 eV in five (by up to 1.2 eV, or about 50%), and in a sixth only one of them found a minimum with the molecule whole. So a lower structure is missed in a few per cent or more. In 25 cases, 1.3 to 2 times the area moved the energy by 0.02 eV on average (1%), and 0.19 at most. In 27 cases on nine crystalline faces, a slab half as thick again moved it by 0.01 eV on average (1%) and 0.08 at most, but on rutile TiO₂(110) the thickness moved it by up to 0.3 eV (12%).", "adsorption_energy_eV": {"r²SCAN+rVV10": -0.95, "rev-vdW-DF2": -0.8, "RPBE-D3": -0.85, "HSE06-D3": -1.0, "ωB97M-V": -0.97}, "agreement": "The 5 functionals agree on the sign. They span 0.20 eV, or 21% of r²SCAN+rVV10's value.", "log10_of_the_desorption_rate_per_s": {"about": "Only an estimate, which takes the binding energy for the barrier. Its prefactor of 1e16 per second is assumed, and could be off by two or three powers of ten. Each 0.1 eV of error in the energy is about another, and r²SCAN+rVV10 mostly binds too strongly, so the true rate is probably higher, and may lie outside the range. A reaction may come first.", "150 °C": {"r²SCAN+rVV10": 5, "range_over_the_functionals": [4, 6]}, "300 °C": {"r²SCAN+rVV10": 8, "range_over_the_functionals": [7, 9]}}, "in_r²SCAN+rVV10": {"geometry": {"about": "A bond here is a distance within 0.4 Å of the sum of two covalent radii, or 0.3 Å with H.", "binding": "No atom of it is within bonding distance of the surface. It accepts 1 hydrogen bond.", "hydrogen_bonds_ang": [{"surface O–H···O": 1.88}], "height_of_its_lowest_C_over_the_outermost_O_ang": 1.09, "its_most_changed_bonds_free_and_adsorbed_ang": {"Al–O": [[1.85, 1.898], [1.85, 1.871], [1.85, 1.832], [1.85, 1.851]], "C–O": [[1.439, 1.461], [1.439, 1.448]], "Al–C": [[1.957, 1.944], [1.957, 1.967], [1.957, 1.951], [1.957, 1.956]]}, "largest_move_in_the_slab_but_for_H_ang": {"O": 0.32}, "shortest_distance_to_its_periodic_images_ang": 4.51}, "parts_of_the_energy_eV": {"straining_the_slab": 0.2, "straining_the_adsorbate": 0.12, "between_its_periodic_images_without_the_slab": -0.01, "joining_the_two_in_those_shapes": -1.26}, "rVV10's_term_within_the_whole_eV": -0.57, "bader_charges_e": {"net_on_the_adsorbate's_atoms": 0.07, "at_its_closest_bonds_before_and_after": {"surface H (which had bonds to 1 O)": [0.62, 0.64], "adsorbate O (which had bonds to 1 C and 2 Al)": [-1.47, -1.45]}}, "dipole_of_the_free_adsorbate_debye": 0.0, "shift_of_the_vacuum_level_on_adsorption_eV": -0.31, "other_relaxed_structures": [{"binding": "No atom of it is within bonding distance of the surface. It accepts 1 hydrogen bond.", "energy_from_the_same_zero_eV": -0.91}, {"binding": "No atom of it is within bonding distance of the surface, and it has no ordinary hydrogen bond.", "energy_from_the_same_zero_eV": -0.83}], "structure": {"about": "In Å, from the slab's nearest atom, with z along the outward normal.", "cell_ang": [[12.857, 0.0, 0.0], [-2.052, 12.692, 0.0], [0.0, 0.0, 32.0]], "adsorbate": ["Al -0.42 1.78 2.19", "C -0.88 1.90 4.08", "H -1.13 2.93 4.36", "H -1.76 1.30 4.34", "H -0.08 1.59 4.75", "C -1.80 2.27 0.88", "H -2.37 3.11 1.30", "H -2.50 1.43 0.74", "H -1.42 2.57 -0.10", "C 1.03 -2.19 1.99", "C 0.07 -1.11 2.47", "C -1.37 -1.44 2.17", "O 0.43 0.15 1.82", "H 0.98 -2.30 0.90", "H 2.06 -1.96 2.26", "H 0.76 -3.15 2.43", "H 0.20 -0.96 3.55", "H -1.52 -1.61 1.10", "H -2.04 -0.63 2.49", "H -1.67 -2.34 2.70", "Al 2.20 0.83 1.86", "C 3.22 0.30 0.29", "H 3.56 -0.73 0.43", "H 4.13 0.90 0.17", "H 2.69 0.34 -0.66", "C 2.96 0.61 3.64", "H 3.34 -0.40 3.82", "H 3.82 1.28 3.77", "H 2.26 0.84 4.45", "C 0.76 4.77 1.95", "C 1.59 3.72 1.24", "C 3.08 3.94 1.43", "O 1.24 2.42 1.75", "H 0.97 4.77 3.02", "H -0.31 4.59 1.80", "H 0.98 5.76 1.55", "H 1.35 3.72 0.17", "H 3.34 3.88 2.49", "H 3.66 3.21 0.87", "H 3.36 4.93 1.07"], "nearest_atoms_of_the_slab": ["H 0.00 0.00 0.00", "H -3.64 2.78 -0.25", "H -2.89 -0.32 -0.80", "H -0.35 -2.52 -1.06", "H 2.51 6.25 -0.87", "O 1.08 1.67 -2.13", "H 5.16 5.35 -0.71", "O -0.23 -3.48 -1.14", "O -0.38 -0.24 -0.87", "O 5.40 2.91 -1.16", "O -1.51 1.45 -2.56", "O 1.59 6.09 -1.13", "O 3.44 -3.20 -0.72", "O 4.83 6.25 -0.82", "O 3.60 1.86 -2.85", "O 2.19 -1.70 -2.56", "O -4.33 3.23 -0.76", "O -3.80 -0.42 -1.10", "O 4.79 -1.50 -2.15", "O 2.22 4.02 -2.69", "H 2.98 -4.04 -0.67", "H 6.30 2.86 -0.82", "Si -0.16 0.63 -2.23", "Si 3.55 -2.52 -2.19", "Si 5.15 2.21 -2.62", "Si 1.39 5.41 -2.60", "Si 2.12 2.46 -3.09", "O -2.66 4.84 -2.13"]}}, "orbital_levels_from_the_vacuum_eV": {"about": "A thin slab's edges differ from a thick crystal's, and may be those of either face. An empty level within 1.2 eV of the vacuum is left out.", "r²SCAN+rVV10": {"clean_slab_over_the_whole_zone": {"highest_filled": -8.31, "lowest_empty": -1.59}, "free_adsorbate": {"highest_filled": -5.87}, "with_the_adsorbate_on_the_mesh": {"highest_filled": -6.15, "lowest_empty": -1.28, "shares_of_those_on_the_adsorbate": [0.99, 0.15]}}, "HSE06": {"clean_slab_over_the_whole_zone": {"highest_filled": -9.17, "lowest_empty": -1.4}, "free_adsorbate": {"highest_filled": -6.51}, "with_the_adsorbate_on_the_mesh": {"highest_filled": -6.77, "shares_of_those_on_the_adsorbate": [0.99]}}}, "runs_below": "They are those on the slab with its adsorbate, and any that ran out of memory. The references' had like inputs, and are left out with their warnings. The first steps were stopped after six on purpose, which the DFT code can call a failure.", "run_times": ["relaxations with a learned potential, and not DFT (152 atoms): 69 s on one shared H100.", "search for poses with the learned potential PET-MAD-S 1.6.0 and D3 (152 atoms): 1,788 s on 16 vCPUs (Intel Xeon).", "r²SCAN+rVV10 first steps from several poses in the DFT code, 3 runs (152 atoms): 267 to 569 s each on 8 vCPUs (AMD EPYC).", "r²SCAN+rVV10 relaxation, 4 runs (152 atoms): 241 to 881 s each on 8 vCPUs (AMD EPYC, Intel Xeon).", "run in the DFT code that needed more memory, 3 runs: 81 to 134 s each on 8 vCPUs (AMD EPYC).", "r²SCAN+rVV10 single point, 3 runs (152 atoms): 83 to 185 s each on 16 vCPUs (AMD EPYC).", "rev-vdW-DF2 and RPBE single points (152 atoms): 62 s on 8 vCPUs (AMD EPYC).", "HSE06 single point (152 atoms): 12 s on one H200.", "ωB97M-V single point (152 atoms): 21 s on one H200."]}